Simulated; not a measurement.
{"formula": "GeS", "space_group": "R3m", "property": "electric field gradients and quadrupole couplings", "method": {"name": "r²SCAN+rVV10", "program": "dft", "known_error": "In our tests on 74 crystals, 83 quadrupole couplings of various elements lay typically 10% from the measured ones, and within 25% four times in five, though small ones can be far off."}, "notes": ["The gradients are for atoms at rest. Vzz is the tensor's principal value of largest size. A coupling is the size of eQVzz/h, for the isotope's tabulated quadrupole moment Q (Stone, IAEA, INDC(NDS)-0833, 2021)."], "caution": "The crystal's structure or ground state is in some doubt; see the notes after the results.", "values": {"sites": {"Ge": {"Vzz_1e21_V_per_m2": -2.86, "asymmetry": 0.0, "isotope": "73Ge", "quadrupole_coupling_size_MHz": 13.6, "highest_NQR_line_MHz": 2.26}, "S": {"Vzz_1e21_V_per_m2": -2.17, "asymmetry": 0.0, "Vzz_axis": "along c", "isotope": "33S", "quadrupole_coupling_size_MHz": 3.64, "highest_NQR_line_MHz": 1.82}}}, "structure": {"cell": {"a": 3.743, "c": 10.16}, "sites": [["Ge", "3a", 0, 0, 0], ["S", "3a", 0, 0, 0.4586]], "relaxed_in": "r²SCAN+rVV10", "starting_structure": "a calculated one from the Alexandria database"}, "ground_state": {"method": "r²SCAN+rVV10", "program": "dft", "energy_above_hull_meV_per_atom": 97, "magnetic_order": "none"}, "notes_on_the_results": {"notes": ["By Löwdin's projections, S's p orbital along the axis of Vzz holds 1.52 electrons, and the two across it 1.45 each on average. These counts move charge from anions to cations, so they compare only between sites with like neighbours, and to about 0.03 electron. In our tests an imbalance of under 0.2 electron followed the gradient poorly.", "The remaining notes are on the crystal's structure and ground state.", "Another structure of this formula, a measured one (COD 2107064) in space group Pnma, lies 77 meV per atom below the crystal.", "In r²SCAN+rVV10, a gap as narrow as this crystal's is often half the real one, or less."]}, "run_times": {"this_property": ["r²SCAN+rVV10 single point with electric field gradients (2 atoms, 1,024 k-points): 7 s on 4 vCPUs (Intel Xeon).", "r²SCAN+rVV10 single point (2 atoms, 1,024 k-points): 8 s on 4 vCPUs (Intel Xeon).", "Together these used 60 vCPU-seconds."]}}